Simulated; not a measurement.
{"formula": "Cs2Al2Sb2O7", "space_group": "P-3m1", "property": "spin–orbit splittings at the band edges", "method": {"name": "r²SCAN with spin–orbit coupling", "program": "dft", "known_error": "In our tests on 11 semiconductors with no atom heavier than tellurium, r²SCAN's split-off energies were typically 5% under the measured ones (in Carrier and Wei, arXiv:cond-mat/0403409), while its gaps are usually too narrow, and its spin splittings have had only one test against measurement (Sakano et al., arXiv:1205.3005)."}, "notes": ["The bands, and so the gap, were made self-consistent with spin–orbit coupling, with no atom moved.", "The crystal has an inversion, which with time reversal keeps every level twofold, so no band's spins are split.", "Coordinates of k are in the reciprocal axes of the conventional cell.", "The remaining notes are on the crystal's structure and ground state.", "The gap in r²SCAN is typically 20 to 30% too narrow, by our tests."], "structure": {"cell": {"a": 5.726, "c": 8.96}, "sites": [["Cs", "2d", "1/3", "2/3", 0.4024], ["Al", "2c", 0, 0, 0.1906], ["Sb", "2d", "1/3", "2/3", 0.8546], ["O", "1a", 0, 0, 0], ["O", "6i", 0.1671, 0.8329, 0.7372]], "relaxed_in": "r²SCAN", "starting_structure": "a calculated one from the Materials Project"}, "values": {"r²SCAN_gap_without_the_coupling_eV": 4.02, "r²SCAN_gap_with_the_coupling_eV": 4.02, "valence_top_at": "near k = (0.21, 0.17, 0.08)", "conduction_bottom_at": "K", "valence_spin_splitting_meV": 0, "valence_spin_splitting_coefficient_α_eV_Å": 0, "conduction_spin_splitting_meV": 0, "conduction_spin_splitting_coefficient_α_eV_Å": 0}, "ground_state": {"method": "r²SCAN", "program": "dft", "energy_above_hull_meV_per_atom": 0, "magnetic_order": "none"}, "notes_on_the_results": {"notes": ["Without the coupling, neither edge is a threefold level that lies clear of the other bands, so no split-off energy is given."]}, "run_times": {"this_property": ["r²SCAN+SOC single point with band energies (13 atoms, 48 k-points, with a search for the band edges over many further k-points): 9 s on 16 vCPUs (AMD EPYC)."]}}